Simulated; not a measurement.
{"formula": "Sc3AuZn", "space_group": "Cmcm", "property": "Bader charges", "method": {"name": "r²SCAN, with Bader's analysis of the density", "program": "our DFT code", "known_error": "In our tests on over 100 crystals, our DFT code's and VASP's mean charges of an element differed by 0.01 e in the median, and by about 0.3 e at most, in perchlorates, where our DFT code's match a calculation with all the electrons."}, "notes": ["Sites are numbered by element in the order of the structure's list, and are given only where an element's atoms differ by 0.05 e or more.", "A Bader charge is not an oxidation state: in a salt it's usually smaller, and in an alloy it also counts how the atoms share the space.", "Our own script averages the atoms' charges, and gives any maximum of the density on a bond between two like atoms of a non-metal or metalloid to those atoms.", "Electrons between the atoms, as in an electride, count as an atom's unless the density has a maximum there.", "The values leave out spin–orbit coupling.", "The remaining notes are on the crystal's structure and ground state.", "r²SCAN can give a metal moments that are too large, or that the real one lacks, and can choose the wrong order."], "values": {"mean_charges_e": {"Sc": 1.27, "Au": -2.3, "Zn": -1.26}, "charges_of_unlike_sites_e": {"Sc1": 1.1, "Sc2": 1.58, "Sc3": 1.11}, "mean_basin_volumes_Å3": {"Sc": 14.0, "Au": 32.3, "Zn": 24.2}, "electrons_outside_the_atoms_per_formula_unit": 0.24}, "structure": {"cell": {"a": 4.766, "b": 17.737, "c": 4.762}, "sites": [["Sc", "4c", 0, 0.0614, 0.25], ["Sc", "4c", 0, 0.2498, 0.25], ["Sc", "4c", 0, 0.4376, 0.25], ["Au", "4c", 0, 0.6556, 0.25], ["Zn", "4c", 0, 0.8486, 0.25]], "relaxed_in": "r²SCAN", "starting_structure": "a calculated one from the Alexandria database"}, "ground_state": {"method": "r²SCAN", "program": "our DFT code", "energy_above_hull_meV_per_atom": 85, "magnetic_order": "antiferromagnetic"}, "notes_on_the_results": {"notes": ["The density has maxima away from the nuclei, whose 0.24 electrons per formula unit belong to no atom."]}, "run_times": {"this_property": ["Our DFT code, r²SCAN single point with Bader charges (20 atoms, 224 k-points, spin-polarised): 1.9 min on 16 vCPUs (AMD EPYC)."]}}